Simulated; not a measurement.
{"material": "amorphous Zn₄₁Sn₃₂Ga₂₇ oxide", "nominal_atomic_percent": {"Ga": 11.0, "O": 59.27, "Sn": 13.03, "Zn": 16.7}, "how_its_cells_were_made": "The learned potential PET-MAD-S 1.6 cooled 6 melts of about 100 atoms (starting temperature 3200 to 3700 K) at 70 to 80 K/ps, with its pressure corrected to DFT's, to 45% of their starting temperature, and then to 300 K in a few ps. VASP, in r²SCAN+rVV10 without spin, then relaxed each glass's atoms and volume at 0 K. Springs kept the hot anions from pairing. So fast a quench leaves more disorder than a real glass has, and the composition may really crystallise or unmix.", "cell": "Number 1 of 6. One cell's values scatter about the glass's.", "atoms_in_the_cell": {"Ga": 12, "O": 61, "Sn": 13, "Zn": 17}, "structure": {"method": "A learned potential's quench, last relaxed in r²SCAN+rVV10 by our DFT code.", "cubic_cell_side_angstrom": 10.759, "positions_angstrom": {"Ga": [[4.49, 5.63, 10.34], [7.04, 7.85, 0.43], [6.49, 4.82, 1.88], [4.63, 2.51, 6.63], [0.43, 5.38, 8.29], [6.69, 6.46, 5.08], [9.27, 3.76, 2.37], [3.46, 0.06, 2.86], [7.5, 4.4, 7.3], [9.57, 5.15, 5.32], [5.69, 0.12, 1.02], [7.31, 10.35, 9.13]], "O": [[7.63, 6.9, 9.64], [10.53, 1.0, 10.75], [1.87, 1.16, 3.62], [3.47, 6.77, 3.17], [7.45, 3.27, 2.63], [4.7, 6.39, 8.63], [8.43, 9.2, 3.92], [4.77, 9.49, 2.08], [4.35, 5.91, 5.64], [5.78, 8.08, 4.8], [4.98, 1.36, 10.64], [5.99, 3.39, 7.71], [5.69, 6.46, 0.76], [8.66, 4.07, 8.69], [7.1, 0.3, 2.27], [2.52, 1.1, 6.23], [8.37, 3.87, 5.8], [8.55, 6.68, 4.67], [6.5, 9.57, 10.63], [4.7, 4.18, 2.05], [7.51, 1.41, 9.38], [8.04, 1.34, 4.8], [10.21, 1.45, 7.81], [6.17, 5.44, 3.69], [2.16, 0.98, 8.86], [7.01, 6.13, 6.86], [0.89, 3.78, 9.01], [3.14, 6.89, 0.07], [5.65, 0.05, 4.61], [1.96, 6.47, 8.03], [10.35, 4.84, 3.67], [6.97, 7.84, 2.32], [9.74, 3.67, 0.5], [2.93, 9.55, 4.17], [8.97, 8.19, 0.84], [0.85, 8.91, 10.37], [2.32, 4.42, 3.92], [1.48, 9.56, 6.96], [4.71, 1.39, 2.49], [6.89, 4.15, 0.03], [2.37, 10.75, 1.37], [8.39, 5.61, 1.71], [4.27, 3.85, 10.07], [3.15, 3.48, 7.17], [1.04, 5.65, 1.37], [10.4, 10.41, 2.25], [6.86, 9.25, 7.72], [9.87, 8.47, 7.2], [10.29, 2.3, 2.97], [4.11, 8.88, 6.67], [3.64, 9.47, 9.31], [10.29, 10.62, 5.3], [5.1, 2.99, 4.88], [0.38, 3.03, 5.96], [0.1, 7.66, 3.04], [10.44, 5.86, 6.73], [1.95, 2.78, 1.2], [4.96, 0.86, 7.39], [9.09, 9.78, 9.34], [10.28, 6.28, 9.69], [1.77, 7.13, 5.11]], "Sn": [[1.41, 2.38, 7.59], [8.94, 7.4, 2.76], [5.97, 2.76, 9.64], [8.64, 5.16, 10.38], [3.68, 7.79, 5.02], [3.26, 10.5, 7.66], [6.46, 9.42, 3.41], [4.28, 4.73, 3.93], [6.42, 1.83, 3.71], [0.82, 1.27, 1.76], [10.02, 9.83, 0.38], [1.34, 6.11, 3.31], [1.46, 10.57, 5.11]], "Zn": [[3.54, 5.35, 7.36], [9.23, 0.39, 3.61], [6.24, 7.42, 8.1], [0.86, 7.59, 6.71], [10.45, 10.3, 7.72], [3.85, 2.71, 1.05], [5.8, 10.05, 6.36], [9.2, 7.79, 8.84], [3.17, 7.69, 8.98], [2.27, 10.36, 10.32], [9.37, 2.09, 6.03], [9.44, 2.18, 9.53], [1.11, 7.14, 0.24], [9.15, 8.8, 5.56], [4.19, 7.62, 1.57], [1.07, 2.99, 4.19], [0.98, 4.07, 0.24]]}}, "density": {"method": "The volume that VASP's r²SCAN+rVV10 gave after the learned potential's quench.", "known_error": "It was 4% from the measured density (root mean square) in 45 oxide glasses and dense films.", "g_per_cm3": 5.96}, "thermal_conductivity": {"method": "Calculated by the harmonic theory of Allen and Feldman, in r²SCAN+rVV10 without spin, by our plane-wave PAW DFT code. That relaxed the cell's atoms again at its volume, to 0.003 eV/Å, and found its force constants by perturbation theory, at 500 eV and Γ. They were interpolated to 4×4×4 wavevectors, with the long-ranged forces of the Born charges. A mode's diffusivity sums its couplings to the others by the heat flux, and we gave that sum's delta function a Gaussian's standard deviation of 1 meV, which is four spacings of the lower half of the modes. The modes have Bose–Einstein statistics, and the structure is frozen at every temperature. Anharmonicity, the long free paths of sound waves, any electrons' heat and a film's interfaces are left out.", "known_error": "It usually reads low, and it failed its check on films. For about 55 bulk oxide glasses at room temperature, it gave a median 0.8 of the measured value, and 0.65 to 1.1 for eight in ten. About a quarter of those were measured as diffusivities, which we multiplied by our own heat capacities. For 19 oxide and nitride films the median was 0.8 too, but that range was 0.5 to 1.6, and it predicted the changes between one laboratory's films no better than assuming none. In–Zn and In–Ga–Zn oxides read 0.45 to 0.75, and no oxide of Hf or Zr could be checked. Other temperatures are nearly unchecked, and the cold values can be much lower still, as Si₃N₄'s was at 100 K.", "at_300_k_w_per_m_k": 0.798, "along_x_y_and_z_at_300_k_w_per_m_k": [0.782, 0.847, 0.766], "by_temperature_w_per_m_k": {"100 K": 0.452, "150 K": 0.592, "200 K": 0.687, "250 K": 0.752, "300 K": 0.798, "400 K": 0.855, "500 K": 0.886, "600 K": 0.904}}, "dielectric_response": {"method": "Perturbation theory in r²SCAN+rVV10 by our DFT code, on a shifted 2×2×2 mesh, with the ions' part from the harmonic modes at Γ. One soft mode can dominate that part in a cell.", "known_error": "These weren't themselves checked against measurements. In 356 oxide cells both constants were a median 2% above those of a method in VASP, whose static constant erred by about 25% against measured oxides. That one was 1.6 to 1.8 times too high for five of nine films with much La or Zr, and only 0.4 to 0.6 of the four highest measured constants, those of Nb₂O₅, SrTa₂O₆, LaLuO₃ and a bismuth borate.", "electronic_dielectric_constant": 4.0, "static_dielectric_constant": 13.1, "mean_born_charges_e": {"Ga": 3.01, "O": -2.03, "Sn": 3.9, "Zn": 2.18}}, "run_times": ["r²SCAN+rVV10 relaxation, perturbation theory with a field and Allen–Feldman sums in our DFT code (103 atoms): 586 s on 16 vCPUs (AMD EPYC)."]}